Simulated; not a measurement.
{"formula": "C16H16O5S", "space_group": "P-1", "property": "relaxed structure and formation energy", "method": {"name": "r²SCAN+rVV10", "program": "dft", "known_error": "On molecular and organic crystals with hydrogen in our tests, none with a Hubbard U, it put 14 formation energies 0.1 eV per atom below their measured enthalpies, and made volumes 5% too small, on average. Its competing phases and elements may have used any of our builds. Put on one zero, their energies agreed within 0.13 meV per atom in nine of ten, but about one magnetic run in fifty ended in another state."}, "notes": ["The hull is built from a list of measured and predicted phases of these elements, in the same method. Most of those were relaxed by a learned potential and then loosely by DFT, which in a few left the potential's cell as it was.", "The formation energy leaves out zero-point energy, which matters with so much hydrogen.", "The cohesive energy is relative to free atoms, and not to free molecules.", "An organic compound can lie far above the hull and still keep, since its bonds change only over high barriers.", "The groups are judged by their atoms' distances, and leave out bonds to metals.", "A label such as C1 counts that element's sites, in the structure's order.", "The formation energy is relative to graphite, H₂ molecules, O₂ molecules and orthorhombic S₈.", "Our list of phases has no other structure of this formula, so none was compared.", "In a crystal of molecules, the gap in r²SCAN+rVV10 was typically 35 to 45% narrower than by G₀W₀ in our tests."], "values": {"formation_energy_eV_per_atom": -0.246, "energy_above_hull_meV_per_atom": 226, "cohesive_energy_eV_per_atom": 4.93, "band_gap_eV": 2.97, "gap_is_direct": true, "least_direct_gap_eV": 2.97, "density_g_per_cm3": 1.5, "volume_Å3_per_atom": 9.31, "magnetic_order": "none", "covalent_groups_of_non_metals_per_formula_unit": {"C16H16O5S": 1}, "dimensions_of_bonding": 0, "is_polar": false, "nearest_neighbours_Å": {"C–H": 1.08, "C–O": 1.22, "C–C": 1.38, "O–S": 1.43}, "neighbours": {"C1, C2, C7, C8, C9, C11, C12 and C13": "1 H at 1.08 to 1.09 Å and 2 C at 1.38 to 1.40 Å (C–C–C 119 to 121°)", "C3": "3 H at 1.09 Å and 1 C at 1.50 Å", "C4": "1 H at 1.10 Å, 1 O at 1.22 Å and 1 C at 1.46 Å (O–C–C 123°)", "C5 and C6": "3 C at 1.40 to 1.50 Å", "C10": "1 O at 1.35 Å and 2 C at 1.40 and 1.41 Å", "C14 and C16": "2 H at 1.09 Å (109 to 111° apart), 1 O at 1.43 to 1.46 Å and 1 C at 1.50 Å (O–C–C 107°)", "C15": "2 C at 1.39 Å (121° apart) and 1 S at 1.75 Å", "H1, H2, H3, H4, H5, H6, H7, H8, H9, H10, H11, H12, H13, H14, H15 and H16": "1 C at 1.08 to 1.10 Å", "O1": "1 C at 1.22 Å", "O2 and O3": "1 S at 1.43 to 1.44 Å", "O4": "2 C at 1.35 and 1.43 Å (119° apart)", "O5": "1 C at 1.46 Å and 1 S at 1.59 Å (C–O–S 121°)", "S": "3 O (1 at 1.43, 1 at 1.44 and 1 at 1.59 Å) and 1 C at 1.75 Å"}, "lowest_mixture_of_other_formulas": [{"formula": "H2O", "space_group": "R-3", "share_of_atoms": 0.395, "formation_energy_eV_per_atom": -1.067, "structure_is_from": "the Materials Project"}, {"formula": "C", "share_of_atoms": 0.382}, {"formula": "CH4", "space_group": "I-43m", "share_of_atoms": 0.197, "formation_energy_eV_per_atom": -0.258, "structure_is_from": "the Materials Project"}, {"formula": "S", "share_of_atoms": 0.026}], "energy_above_that_mixture_meV_per_atom": 226}, "structure": {"cell": {"a": 8.413, "b": 9.443, "c": 9.797, "alpha": 75.25, "beta": 84.42, "gamma": 70.13}, "sites": [["C", "2i", 0.0126, 0.0578, 0.2875], ["C", "2i", 0.0385, 0.0155, 0.797], ["C", "2i", 0.0293, 0.5796, 0.1916], ["C", "2i", 0.046, 0.7752, 0.5426], ["C", "2i", 0.1036, 0.8525, 0.6301], ["C", "2i", 0.1597, 0.503, 0.0946], ["C", "2i", 0.2089, 1.0005, 0.7985], ["C", "2i", 0.2156, 0.3415, 0.1167], ["C", "2i", 0.2288, 0.5889, 0.9824], ["C", "2i", 0.2756, 0.8398, 0.6318], ["C", "2i", 0.3275, 0.9141, 0.7166], ["C", "2i", 0.3356, 0.2666, 0.0288], ["C", "2i", 0.3502, 0.5158, 0.8937], ["C", "2i", 0.364, 0.3372, 0.5735], ["C", "2i", 0.4017, 0.3555, 0.917], ["C", "2i", 0.4426, 0.2631, 0.4539], ["H", "2i", -0.0347, 0.701, 0.1424], ["H", "2i", 0.0538, 0.9164, 0.1398], ["H", "2i", 0.0648, 0.4791, 0.7786], ["H", "2i", 0.0878, 0.5752, 0.2883], ["H", "2i", 0.1451, 0.0449, 0.2928], ["H", "2i", 0.1412, 0.7183, 0.4706], ["H", "2i", 0.1639, 0.2746, 0.2051], ["H", "2i", 0.1883, 0.7142, 0.9641], ["H", "2i", 0.2519, 0.0557, 0.865], ["H", "2i", 0.2286, 0.3563, 0.5776], ["H", "2i", 0.3772, 0.1414, 0.0466], ["H", "2i", 0.4068, 0.5815, 0.8085], ["H", "2i", 0.3802, 0.3348, 0.3548], ["H", "2i", 0.3899, 0.4449, 0.5645], ["H", "2i", 0.4283, 0.1488, 0.474], ["H", "2i", 0.459, 0.9038, 0.721], ["O", "2i", 0.0983, 0.2287, 0.453], ["O", "2i", 0.3536, 0.888, 0.1215], ["O", "2i", 0.3711, 0.632, 0.2823], ["O", "2i", 0.3827, 0.7495, 0.5522], ["O", "2i", 0.4342, 0.2263, 0.7038], ["S", "2i", 0.4522, 0.7371, 0.1983]], "relaxed_in": "r²SCAN+rVV10", "before_relaxation": {"source": "a measured one from the Crystallography Open Database", "space_group": "P-1", "cell": {"a": 8.532, "b": 9.576, "c": 9.953, "alpha": 76.68, "beta": 84.05, "gamma": 70.29}, "sites": [["C", "2i", 0.0088, 0.0643, 0.2863], ["C", "2i", 0.0399, 0.0056, 0.8013], ["C", "2i", 0.0405, 0.5775, 0.1956], ["C", "2i", 0.0527, 0.7743, 0.5389], ["C", "2i", 0.1077, 0.8502, 0.6297], ["C", "2i", 0.167, 0.4995, 0.0957], ["C", "2i", 0.2057, 0.9927, 0.8042], ["C", "2i", 0.2231, 0.3418, 0.1163], ["C", "2i", 0.2302, 0.582, 0.9834], ["C", "2i", 0.2754, 0.8386, 0.6334], ["C", "2i", 0.3246, 0.9094, 0.7209], ["C", "2i", 0.3383, 0.2672, 0.0261], ["C", "2i", 0.3465, 0.5096, 0.8919], ["C", "2i", 0.3646, 0.3357, 0.5733], ["C", "2i", 0.3997, 0.3526, 0.9138], ["C", "2i", 0.4444, 0.2614, 0.4544], ["H", "2i", 0.015, 0.6876, 0.1662], ["H", "2i", 0.0402, 0.938, 0.1409], ["H", "2i", 0.0616, 0.4482, 0.8031], ["H", "2i", 0.0861, 0.5438, 0.2884], ["H", "2i", 0.1231, 0.054, 0.2894], ["H", "2i", 0.1308, 0.7294, 0.4732], ["H", "2i", 0.1815, 0.2843, 0.1937], ["H", "2i", 0.1934, 0.6895, 0.9686], ["H", "2i", 0.239, 0.0414, 0.8638], ["H", "2i", 0.242, 0.3623, 0.5723], ["H", "2i", 0.3747, 0.1596, 0.0406], ["H", "2i", 0.3892, 0.5672, 0.8151], ["H", "2i", 0.3915, 0.3237, 0.3668], ["H", "2i", 0.3919, 0.4299, 0.566], ["H", "2i", 0.4321, 0.1598, 0.4687], ["H", "2i", 0.4384, 0.9009, 0.7239], ["O", "2i", 0.087, 0.2337, 0.4561], ["O", "2i", 0.3642, 0.8868, 0.1319], ["O", "2i", 0.3758, 0.6388, 0.2822], ["O", "2i", 0.3833, 0.7512, 0.5505], ["O", "2i", 0.4284, 0.2289, 0.7002], ["S", "2i", 0.4586, 0.7393, 0.2031]]}}, "measured": ["Measured at 153 K: a = 8.532 Å, b = 9.576 Å, c = 9.953 Å, α = 76.68°, β = 84.05° and γ = 70.29° (Jene et al., Acta Crystallographica C, 1999; COD 2008458). The relaxed volume is 5.0% smaller. In the measured cell, the relaxed fractional coordinates put every atom but H within 0.14 Å of its measured place, and every H within 0.48 Å. A measured place of H is often rough, above all where it was found with X-rays, which hardly see H and put it too near the atom that it is bonded to."], "notes_on_the_results": {"notes": ["DFT reaches this structure both by itself and after a learned potential has taken the relaxation's first steps. No distortion of lower symmetry was looked for, except any that an order of spins or orbitals brings, so the crystal may be unstable against one.", "The strongest bonds, judged by their lengths, form separate C₁₆H₁₆O₅S groups, and the shortest contact between those is H–H at 2.17 Å. Between atoms other than H it is C–O at 3.02 Å.", "No moments survive from a start with parallel spins.", "The band gap is direct, at the zone-boundary point k = (0.5, 0, 0.5). The conduction bands are as low at the zone-boundary point k = (0.5, 0.5, 0.5), to within 0.01 eV. Here k is in the reciprocal axes of the conventional cell."]}, "run_times": {"relaxation_and_ground_state": ["The learned potential PET-MAD, first guess at the structure, which DFT may not use (76 atoms): 27 s on 4 vCPUs (Intel Xeon).", "r²SCAN+rVV10 single point, 2 runs (76 atoms, spin-polarised): 25 s (18 k-points) and 38 s (12 k-points) on 16 vCPUs (Intel Xeon).", "r²SCAN+rVV10 relaxation, 3 runs (76 atoms): from 37 s (64 k-points, 2 steps) to 68 s (12 k-points, 14 steps) on 16 vCPUs (Intel Xeon), summing to 2.7 min.", "r²SCAN+rVV10 single point with band energies, 2 runs (76 atoms, 18 k-points): 48 s (bands at 68 k-points) and 52 s (bands at 52 k-points) on 16 vCPUs (Intel Xeon).", "Together these used 88 vCPU-minutes."]}}